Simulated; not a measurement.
{"formula": "Ag(BF4)F", "space_group": "P4/n", "property": "altermagnetism and spin splitting", "method": {"name": "r²SCAN", "program": "dft", "known_error": "Its classing of a given order agreed with a second analysis for all 137 antiferromagnets in our tests, so it is as sure as the calculated order and structure."}, "notes": ["The remaining notes are on the crystal's structure and ground state.", "r²SCAN can choose the wrong magnetic order, or give one to a crystal that really has none."], "caution": "The crystal's structure or ground state is in some doubt; see the notes after the results.", "values": {"is_altermagnet": false, "largest_spin_moment_within_a_sphere_μB": 0.39}, "structure": {"origin_choice": 2, "cell": {"a": 6.624, "c": 4.031}, "sites": [["Ag", "2c", 0.25, 0.25, 0.1817], ["B", "2a", 0.25, 0.75, 0], ["F", "2c", 0.25, 0.25, 0.6818], ["F", "8g", 0.0943, 0.6729, 0.801]], "relaxed_in": "r²SCAN", "starting_structure": "a measured one from the Crystallography Open Database"}, "ground_state": {"method": "r²SCAN", "program": "dft", "energy_above_hull_meV_per_atom": 0, "magnetic_order": "antiferromagnetic"}, "notes_on_the_results": {"notes": ["In the calculated order, spins are opposed in all of the Ag–Ag pairs at 4.03 Å and in half at 4.91 Å. The real crystal's pattern can be another.", "It isn't an altermagnet, since a translation takes one spin's atoms to the other's, which makes the two spins' bands the same at every k-point. None of the orders that were searched is one.", "The remaining notes are on the crystal's structure and ground state.", "Without a U, the gap in r²SCAN of a compound with moments on an open d shell can be several times too narrow."]}}